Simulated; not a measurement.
{"formula": "SrO", "space_group": "Fm-3m", "property": "the electronic and static permittivities, Born charges and optical vibrations at Γ", "method": {"name": "the dielectric response, starting from the crystal as relaxed in HSE06", "program": "our DFT code", "run_in": "HSE06", "as_run": ["Our DFT code calculated the response to a field and the vibrations at Γ by perturbation theory in HSE06, for the relaxed crystal."], "by_quantity": ["birefringence: HSE06, of the electrons alone, at long wavelengths; in size", "refractive index: HSE06, of the electrons alone, at long wavelengths"], "in_general": "Perturbation theory gives the electronic permittivity and, except in most magnets, the Born charges. Where it can't take the ground state's functional, another stands in. Harmonic vibrations give the ions' part. Against measurements, r²SCAN's electronic permittivity was typically 5% off (HSE06's 2%), at worst 31% high or 66% low, and the top frequency 3%. Across 120 crystals, r²SCAN's static permittivity was typically 4% off below 20, and 21% above. Our DFT code gives the electrons' response and force constants. A repeat uses VASP. Our own scripts take slopes where runs give only forces or Berry phases, impose symmetry and sum rules, find the modes, and apply Gonze and Lee's formulas."}, "notes": ["Our DFT code calculated the response to a field and the vibrations at Γ by perturbation theory in HSE06, for the relaxed crystal."], "values": {"electronic_permittivity": 3.36, "static_permittivity": 17.7, "refractive_index": 1.834, "birefringence": 0, "lowest_optical_vibration_at_Γ_in_cm⁻¹": 207, "highest_vibration_at_Γ_without_the_longitudinal_shift_in_cm⁻¹": 207, "highest_vibration_at_Γ_with_the_longitudinal_shift_in_cm⁻¹": 474}, "structure": {"cell": {"a": 5.154}, "sites": [["Sr", "4a", 0, 0, 0], ["O", "4b", 0.5, 0.5, 0.5]], "relaxed_in": "HSE06", "starting_structure": "a measured one from the Crystallography Open Database"}, "notes_on_the_results": {"notes": ["Electronic permittivity ε∞, with the ions held: 3.36. Well below the gap and above the vibrations, the mean gives a refractive index of 1.834.", "Born charges in e, as means over directions: Sr +2.40, O −2.40.", "Static permittivity, with the ions free and the cell held: 17.7. The ions' part comes from the vibration at 207 cm⁻¹, whose kinetic energy is 85% O and 15% Sr.", "Optical vibrations at Γ, without the longitudinal shift, in cm⁻¹: 207* (×3). Those marked * are infrared-active. With the field that a long polar wave brings, the highest frequency in any direction is 474 cm⁻¹."]}, "run_times": {"this_calculation": ["Our DFT code, HSE06 DFPT Γ-point phonons with their ground state (2 atoms, 7×7×7 k-mesh): 35 s on 16 vCPUs (Intel Xeon).", "Our DFT code, HSE06 single point (2 atoms, 4×4×4 k-mesh): 2 s on 16 vCPUs (Intel Xeon).", "Our DFT code, HSE06 DFPT permittivity and Born charges with their ground state (2 atoms, 4×4×4 k-mesh, 6×6×6 k-mesh for the field's response in a reduced basis, 4×4×4 k-mesh for the exact exchange in that response): 18 s on 16 vCPUs (Intel Xeon).", "Together these used 15 vCPU-minutes."]}}